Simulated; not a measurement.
{"formula": "Ni", "space_group": "Fm-3m", "property": "the elastic constants, and the bulk, shear and Young's moduli", "method": {"name": "small strains, starting from the crystal as relaxed in PBE", "program": "our DFT code", "run_in": "PBE", "as_run": ["Our DFT code strained the relaxed crystal, in PBE."], "in_general": "The cell is strained slightly along each independent direction, its atoms are relaxed, and the elastic constants are read from the stresses, in the ground state's own method and magnetic order. The moduli are Hill's means for a dense polycrystal at 0 K. They say how a perfect crystal gives at first, and nothing of when it yields or breaks. Our DFT code, VASP or ABINIT gives the forces and stresses, and our own scripts fit the constants to them. Outside our DFT code they also relax the atoms, and they correct VASP's stress for its cutoff."}, "notes": ["Our DFT code strained the relaxed crystal, in PBE."], "values": {"bulk_modulus_in_GPa": 199, "shear_modulus_in_GPa": 96, "Young's_modulus_in_GPa": 248}, "structure": {"cell": {"a": 3.518}, "sites": [["Ni", "4a", 0, 0, 0]], "relaxed_in": "PBE", "starting_structure": "a measured one from the Crystallography Open Database"}, "notes_on_the_results": {"notes": ["Elastic constants in GPa (atoms relaxed under strains of about 2%): C₁₁ = 280, C₁₂ = 159, C₄₄ = 131.", "A polycrystal, by Hill's mean: bulk modulus 199 GPa, shear modulus 96.1 GPa, Young's modulus 248 GPa, Poisson's ratio 0.29."]}, "run_times": {"this_calculation": ["Our DFT code, PBE relaxation in a fixed cell for the elastic constants, 2 runs (1 atom, 33×33×33 k-mesh, spin-polarised, 1 step): 11 to 13 s each on 16 vCPUs (AMD EPYC).", "Our DFT code, PBE relaxation in a fixed cell for the elastic constants (1 atom, 33×33×33 k-mesh, spin-polarised, 1 step): 7 s on 4 vCPUs (AMD EPYC).", "Together these used 6.9 vCPU-minutes."]}}